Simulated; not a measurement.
{"property": "formation energy and charge levels of a defect in a 2D semiconductor or insulator", "host": "monolayer MoTe₂ (2H)", "formula": "MoTe2", "defect": "Sc on a site of Mo beside O on a site of Te", "symbol": "Sc_Mo–O_Te", "series": ["Atoms on a site of Mo, beside O on a site of Te, in monolayer MoTe₂, with what is put in changing", "Monolayers with Sc on the site of a cation beside O on the site of an anion, with the host changing"], "method": "Plane-wave PAW DFT in our DFT code, on a free-standing monolayer that repeats only in its plane, with no symmetry and no vibrations. r²SCAN+rVV10 made 82 rough relaxations in a cell of 36 sites at one k-point, from different sites, remade bonds, random moves and net spins, and from the lowest neutral shapes among 120 relaxations in a learned potential. The search had no starts from the learned potential PET-MAD. In 3,051 other cases its starts gave a neutral form over 0.1 eV (4% of a typical gap) below the other first starts' in 1.0%, and such a form of another defect in 2.4%. That test covered only neutral states. r²SCAN+rVV10 relaxed the lowest few at each charge in the main cell of 108 sites at Γ, and HSE06, which has no dispersion here, relaxed the lowest few of those, and each charge's shape at the next. r²SCAN+rVV10 also tried HSE06's lowest. rev-vdW-DF2 relaxed only r²SCAN+rVV10's lowest, or failing that HSE06's. Each of these three functionals has its own lattice, which is held. Forces were brought under 0.025 eV/Å. The charges from −2 to +2 were tried. The screened hybrid is a single point on HSE06's structure. It is r²SCAN with a share of exact exchange that follows the sheet's calculated screening, from 5% at short range to 100% at long range. Spin–orbit coupling is only in the values that name it, which are single points with any moment along the normal. Each listed charge's lowest state in the main cell was tested by our DFT code's search for lower electronic states. A charged cell is corrected to a lone defect by our own form of the dielectric-slab correction (after Komsa and others, Phys. Rev. X 4, 031044), with r²SCAN+rVV10's static polarisabilities and the far atoms' potentials. The large cell has 243 sites.", "lab_check_and_known_error": "This kind missed its lab check for levels, sites and ionisation energies, and passed it for the type of doping. The levels were measured by tunnelling in Mo and W dichalcogenides on substrates, while these sheets are free, and are themselves uncertain by 0.1 to 0.35 eV. With spin–orbit shifts added, HSE06's one-electron levels missed 21 measured depths by 0.30 eV on average (14% of the gap, against a mark of 10%), mostly by being shallower, and ordered 87% of clearly different pairs rightly. Its charge transition levels missed 12 by 0.29 eV (15%), the screened hybrid's by 0.27 (14%), and both ordered only 55% rightly. HSE06 had the measured type of doping in 24 of 26 cases, and the site, shape or spin in 10 of 14, some of them measured on thicker crystals, and two hosts' ionisation energies missed by 3% on average. Before doubtful measurements were set aside those were 25 of 29, 10 of 15 and, for three hosts, 6%. No formation energy was checked against a measurement. In r²SCAN+rVV10, and mostly in Mo and W dichalcogenides, a cell about twice as large moved formation energies and levels by 0.02 eV on average (under 1% of the mean energy or gap), though a shallow carrier's can move by 0.2. In that functional VASP repeated 49 formation energies to 0.02 eV on average (0.7% of their mean size), and 99 levels to under 0.01 eV (0.3% of the gap). In 59 cases from across this kind, a search with three times the starts found an HSE06 state that was over 0.1 eV lower (4% of a typical gap) at 10 of 195 charges, by up to 0.85 eV, though at none in a Mo or W dichalcogenide.", "definitions": "A defect counts as named while its guests stay near their sites and no other atom leaves its own by most of a bond. Other defects of the same atoms, such as swaps, weren't searched in full. Charge transition levels are thermodynamic, between the lowest shapes and spins found at each charge, and include the weakly screened energy of charging a sheet in vacuum. Of the band gaps, only the screened hybrid's and G₀W₀'s have that energy too, so a level just beyond another method's edge (a negative depth) can be inside a free sheet's gap. The screened hybrid's depths can be a few tenths of an eV too large, as its gap is mostly wider than G₀W₀'s and lacks spin–orbit coupling. A substrate or a dielectric would narrow the gap, and make donors and acceptors shallower. A carrier spreads over the cell if its mean weight on the outer half of the atoms is over 60% of that on all. A charge that is only such a carrier isn't counted, and a method that doesn't hold a charge has no value for its levels. A defect that is positive at mid-gap acts as a donor, and one that is negative as an acceptor, while a neutral one may still be a deep trap. There two charges are given where a level lies within 0.1 eV, and a neutral defect's spread carrier counts as given up. The screening length is 2π times the in-plane polarisability. One-electron levels are Kohn–Sham eigenvalues above that method's valence band, aligned by the far atoms with no charge correction. They're among the ten bands on either side of the last filled one, less those that spread over the cell. Without spin or spin–orbit coupling each holds two electrons. HSE06's solid reservoirs have r²SCAN+rVV10's cells, which are scaled to its own minimum unless they hold layers, chains or molecules. In a limit that is rich in one of the host's elements, the monolayer sets the other's, and no further compound is considered. A method in which the monolayer is unstable against its elements has no such limits. Heights count from the bent sheet, and nearest atoms are in Å from the defect's middle, with z along the normal. Moments are Hirshfeld's. A small v is a vacancy.", "notes": ["Sc_Mo–O_Te(+1) is counted, in r²SCAN+rVV10 and the runs that start from it, with a net spin of 2 μB.", "Sc_Mo–O_Te(+1) has another spin within 0.05 eV in HSE06, so its spin is undecided.", "Sc_Mo–O_Te(+1) has opposed moments in HSE06, which favours them, so it may be a broken-symmetry stand-in for the true spin state. Its largest moment is 0.7 μB there, and 0.5 in r²SCAN+rVV10.", "Sc_Mo–O_Te(0) has another spin within 0.05 eV in HSE06, so its spin is undecided.", "Sc_Mo–O_Te(0) has opposed moments in HSE06, which favours them, so it may be a broken-symmetry stand-in for the true spin state. Its largest moment is 0.7 μB there, and 0.5 in r²SCAN+rVV10.", "Sc_Mo–O_Te(-1) has another spin within 0.05 eV in HSE06, so its spin is undecided.", "Sc_Mo–O_Te(-1) has opposed moments in HSE06, which favours them, so it may be a broken-symmetry stand-in for the true spin state. Its largest moment is 0.7 μB there, and 0.5 in r²SCAN+rVV10.", "Sc_Mo–O_Te(-2) has opposed moments in HSE06, which favours them, so it may be a broken-symmetry stand-in for the true spin state. Its largest moment is 0.6 μB there, and 0.5 in r²SCAN+rVV10.", "At the charge +2, r²SCAN+rVV10 didn't hold a further hole at the defect.", "In the screened hybrid the charge +1 is stable over less than 0.15 eV, which is within the method's error.", "In HSE06 the charge -2 is stable over less than 0.15 eV, which is within the method's error."], "host_values": {"lattice_constants_Å": {"HSE06": [3.512], "r²SCAN+rVV10": [3.54], "rev-vdW-DF2": [3.538]}, "bonds_in_HSE06_Å": {"Mo–Te": [2.7]}, "band_gap_eV": {"HSE06": 1.57, "screened hybrid": 1.9, "r²SCAN+rVV10": 1.17, "rev-vdW-DF2": 1.11, "r²SCAN+rVV10 with spin–orbit coupling": 1.04, "G₀W₀ from r²SCAN, on HSE06's structure": 1.67}, "valence_band_from_the_vacuum_eV": {"HSE06": -5.22, "screened hybrid": -5.4, "r²SCAN+rVV10": -5.08, "rev-vdW-DF2": -5.08, "r²SCAN+rVV10 with spin–orbit coupling": -4.95}, "static_screening_length_in_r²SCAN+rVV10_Å": 67.6, "carriers_trapped_by_the_perfect_sheet": {"about": "In the same cells and methods, the sheet with no defect was searched for a pair of holes or of electrons that traps itself, from joined atoms and broken bonds, and in HSE06 for a single carrier, from a few distortions. A positive depth means that they are lower trapped than in the band, and a negative one that the state is metastable. No barrier to trapping was calculated, and none of this was checked against a measurement.", "states": [{"carriers": "an electron", "structure_in_HSE06": "No bond is made or broken. The largest moment is 0.78 μB, on Mo.", "transition": "(0/-1)", "below_the_conduction_band_eV": {"HSE06": -0.06, "screened hybrid": 0.02}}, {"carriers": "two electrons", "structure_in_HSE06": "No bond is made or broken. The largest moment is 0.80 μB, on Mo.", "transition": "(0/-2)", "below_the_conduction_band_eV": {"HSE06": -0.33, "screened hybrid": -0.24}}]}, "formation_energy_eV_per_formula_unit": {"HSE06": -1.0, "r²SCAN+rVV10": -0.66, "rev-vdW-DF2": -0.53}}, "formation_energy_when_neutral_eV": {"from hcp Sc, O₂ gas, bcc Mo and solid Te (P3_121)": {"HSE06": -2.77, "r²SCAN+rVV10": -3.32, "rev-vdW-DF2": -3.09, "r²SCAN+rVV10 in the large cell": -3.32}, "on the two limits": "They are lower bounds, since a guest's own compounds with the host's elements may form first, which can raise them by several eV.", "Mo-rich, with Sc from hcp Sc and O from O₂ gas": {"HSE06": -3.27, "r²SCAN+rVV10": -3.66, "rev-vdW-DF2": -3.36}, "Te-rich, with Sc from hcp Sc and O from O₂ gas": {"HSE06": -3.77, "r²SCAN+rVV10": -3.99, "rev-vdW-DF2": -3.62}}, "energy_to_part_it_into_its_two_neutral_defects_eV": {"HSE06": 0.7, "r²SCAN+rVV10": 0.65, "rev-vdW-DF2": 0.65}, "charge_with_the_Fermi_level_at_mid_gap": {"HSE06": "0 or -1", "screened hybrid": "0 or -1", "r²SCAN+rVV10": "0 or -1", "rev-vdW-DF2": "-1"}, "charges_stable_within_the_gap": {"HSE06": [0, -1, -2], "screened hybrid": [1, 0, -1, -2]}, "charge_transition_levels": [{"transition": "(+1/0)", "caution": "Some of these results are doubtful; see the notes after them.", "from_the_vacuum_eV": {"HSE06": -5.32, "screened hybrid": -5.29, "r²SCAN+rVV10": -5.27, "rev-vdW-DF2": -5.24}, "above_the_valence_band_eV": {"HSE06": -0.1, "screened hybrid": 0.11, "r²SCAN+rVV10": -0.2, "rev-vdW-DF2": -0.16}, "below_the_conduction_band_eV": {"HSE06": 1.67, "screened hybrid": 1.79, "r²SCAN+rVV10": 1.37, "rev-vdW-DF2": 1.27}, "notes_on_the_results": {"caution": ["At the charge +1, r²SCAN+rVV10 has another shape or spin than HSE06, and rev-vdW-DF2 starts from that."]}}, {"transition": "(0/-1)", "from_the_vacuum_eV": {"HSE06": -4.49, "screened hybrid": -4.48, "r²SCAN+rVV10": -4.53, "rev-vdW-DF2": -4.63, "r²SCAN+rVV10 with spin–orbit coupling": -4.5, "r²SCAN+rVV10 in the large cell": -4.54}, "above_the_valence_band_eV": {"HSE06": 0.73, "screened hybrid": 0.92, "r²SCAN+rVV10": 0.55, "rev-vdW-DF2": 0.45, "r²SCAN+rVV10 with spin–orbit coupling": 0.44, "r²SCAN+rVV10 in the large cell": 0.53}, "below_the_conduction_band_eV": {"HSE06": 0.84, "screened hybrid": 0.98, "r²SCAN+rVV10": 0.63, "rev-vdW-DF2": 0.66, "r²SCAN+rVV10 with spin–orbit coupling": 0.6, "r²SCAN+rVV10 in the large cell": 0.64}}, {"transition": "(-1/-2)", "from_the_vacuum_eV": {"HSE06": -3.79, "screened hybrid": -3.76, "r²SCAN+rVV10": -3.81, "rev-vdW-DF2": -3.88, "r²SCAN+rVV10 with spin–orbit coupling": -3.79, "r²SCAN+rVV10 in the large cell": -3.83}, "above_the_valence_band_eV": {"HSE06": 1.42, "screened hybrid": 1.64, "r²SCAN+rVV10": 1.27, "rev-vdW-DF2": 1.2, "r²SCAN+rVV10 with spin–orbit coupling": 1.16, "r²SCAN+rVV10 in the large cell": 1.24}, "below_the_conduction_band_eV": {"HSE06": 0.14, "screened hybrid": 0.27, "r²SCAN+rVV10": -0.09, "rev-vdW-DF2": -0.1, "r²SCAN+rVV10 with spin–orbit coupling": -0.12, "r²SCAN+rVV10 in the large cell": -0.07}}], "agreement_of_the_methods": "HSE06, r²SCAN+rVV10 and rev-vdW-DF2 agree on the sign of the formation energy from the elements, and span 0.55 eV, or 17% of the largest. HSE06, screened hybrid, r²SCAN+rVV10 and rev-vdW-DF2 agree on its charge at mid-gap, though a level lies close to there. From the vacuum, the 4 functionals' (+1/0) levels span 0.08 eV, or 5% of HSE06's gap. From the vacuum, the 4 functionals' (0/-1) levels span 0.15 eV, or 10% of HSE06's gap. From the vacuum, the 4 functionals' (-1/-2) levels span 0.12 eV, or 8% of HSE06's gap.", "states": [{"charge": 1, "method": "HSE06", "net_spin_μB": 0, "structure": "One Sc lies 0.11 Å along the normal and 0.30 Å sideways from a site of Mo, with 1 O at 2.02 Å, 5 Te at 2.88 (×2) and 2.93 (×3) Å and 4 Mo at 3.23 (×2) and 3.64 (×2) Å. One O lies 0.95 Å inwards and 0.17 Å sideways from a site of Te, with 1 Sc at 2.02 Å and 2 Mo at 2.04 Å. The two sites are 2.71 Å apart. Of the host's atoms, these have drawn together: Mo–Mo from 3.51 to 3.16 Å. The Sc and the O are 2.02 Å apart.", "largest_moments_μB": ["Mo 0.71", "Mo -0.71", "Mo -0.35", "Mo 0.35", "Mo -0.11", "Mo 0.11", "Mo 0.07"], "Bader_charges_e": ["Sc +1.71", "O -1.21"], "one_electron_levels_in_the_gap_eV": {"HSE06": ["0.48: up, empty, 67% on Mo, 30% on Te", "0.82: up, empty, 62% on Mo, 28% on Te, 7% on Sc", "1.24: up, empty, 75% on Mo, 24% on Te", "0.48: down, empty, 67% on Mo, 30% on Te", "0.82: down, empty, 62% on Mo, 28% on Te, 7% on Sc", "1.24: down, empty, 75% on Mo, 24% on Te"]}, "charge_correction_eV": 0.6, "nearest_atoms": ["Sc 0.00 -0.95 0.06", "O 0.00 0.95 0.75", "Mo 1.58 1.86 -0.17", "Mo -1.58 1.86 -0.17", "Te 1.84 -2.31 -1.77", "Te -1.84 -2.31 -1.77", "Te 1.86 -2.30 1.80", "Te -1.86 -2.29 1.80", "Te 0.00 0.90 -2.23", "Te 3.36 0.81 1.68", "Te -3.36 0.81 1.68", "Te -1.70 3.79 1.71", "Te 1.70 3.79 1.71", "Mo 3.62 -1.26 -0.02", "Mo -3.62 -1.26 -0.02", "Mo 1.90 -4.37 0.01", "Mo -1.90 -4.37 0.01", "Mo 0.00 4.85 -0.10"], "next_states_found": [{"higher_by_eV": {"HSE06": 0.0}, "net_spin_μB": 2, "structure": "One Sc lies 0.13 Å along the normal and 0.31 Å sideways from a site of Mo, with 1 O at 2.01 Å, 5 Te at 2.88 (×2) and 2.94 (×3) Å and 4 Mo at 3.24 (×2) and 3.64 (×2) Å. One O lies 0.95 Å inwards and 0.18 Å sideways from a site of Te, with 1 Sc at 2.01 Å and 2 Mo at 2.05 Å. The two sites are 2.71 Å apart. The Sc and the O are 2.01 Å apart."}, {"higher_by_eV": {"HSE06": 2.64}, "net_spin_μB": 2, "structure": "One Sc lies 0.06 Å along the normal and 0.17 Å sideways from a site of Mo, with 1 O at 1.92 Å, 5 Te at 2.80 (×2), 2.84, 2.90 and 2.97 Å and 5 Mo at 3.35, 3.41, 3.60, 3.73 and 3.84 Å. One O lies 1.38 Å from the sheet's middle plane, bridging two atoms, with 1 Sc at 1.92 Å and 1 Te at 2.01 Å. A site of Te is empty, and around it Mo–Mo is 3.63 Å, against 3.51 Å in the perfect sheet. The two sites are 2.71 Å apart. The Sc and the O are 1.91 Å apart."}]}, {"charge": 0, "method": "HSE06", "net_spin_μB": 1, "structure": "One Sc lies 0.09 Å along the normal and 0.32 Å sideways from a site of Mo, with 1 O at 2.02 Å, 5 Te at 2.88 (×2), 2.91 (×2) and 2.95 Å and 6 Mo at 3.24 (×2), 3.62 (×2) and 3.88 (×2) Å. One O lies 0.97 Å inwards and 0.19 Å sideways from a site of Te, with 1 Sc at 2.02 Å and 2 Mo at 2.04 Å. The two sites are 2.71 Å apart. Of the host's atoms, these have drawn together: Mo–Mo from 3.51 to 3.15 Å. The Sc and the O are 2.02 Å apart.", "largest_moments_μB": ["Mo 0.65", "Mo 0.64", "Mo -0.54", "Mo -0.54", "Mo 0.43", "Mo 0.43", "Mo 0.10"], "Bader_charges_e": ["Sc +1.71", "O -1.21"], "one_electron_levels_in_the_gap_eV": {"HSE06": ["0.90: up, empty, 66% on Mo, 28% on Te", "1.20: up, empty, 71% on Mo, 27% on Te", "1.53: up, empty, 60% on Mo, 36% on Te", "0.89 (×2): down, empty, 63% on Mo, 28% on Te, 7% on Sc", "1.46: down, empty, 75% on Mo, 23% on Te"], "r²SCAN+rVV10 with spin–orbit coupling": ["0.33: empty", "0.40 (×2): empty", "0.82: empty"]}, "nearest_atoms": ["Sc 0.00 -0.95 0.03", "O 0.00 0.95 0.73", "Mo 1.58 1.88 -0.18", "Mo -1.58 1.88 -0.18", "Te 1.82 -2.32 -1.79", "Te -1.82 -2.32 -1.79", "Te 1.83 -2.30 1.80", "Te -1.83 -2.30 1.80", "Te 0.00 0.94 -2.24", "Te 3.34 0.79 1.66", "Te -3.34 0.79 1.66", "Te 1.70 3.78 1.72", "Te -1.70 3.78 1.72", "Mo 3.60 -1.31 -0.03", "Mo -3.60 -1.31 -0.03", "Mo 1.82 -4.38 0.01", "Mo -1.82 -4.38 0.01", "Mo 0.00 4.84 -0.11"], "next_states_found": [{"higher_by_eV": {"HSE06": 0.01}, "net_spin_μB": 3, "structure": "One Sc lies 0.10 Å along the normal and 0.32 Å sideways from a site of Mo, with 1 O at 2.02 Å, 5 Te at 2.88 (×2), 2.92 (×2) and 2.94 Å and 4 Mo at 3.24 (×2) and 3.62 (×2) Å. One O lies 0.95 Å inwards and 0.19 Å sideways from a site of Te, with 1 Sc at 2.02 Å and 2 Mo at 2.05 Å. The two sites are 2.71 Å apart. Of the host's atoms, these have drawn together: Mo–Mo from 3.51 to 3.14 Å. The Sc and the O are 2.02 Å apart."}]}, {"charge": -1, "method": "HSE06", "net_spin_μB": 0, "structure": "One Sc lies 0.06 Å along the normal and 0.31 Å sideways from a site of Mo, with 1 O at 2.03 Å, 5 Te at 2.87, 2.90 (×2) and 2.92 (×2) Å and 6 Mo at 3.19, 3.23, 3.57, 3.64, 3.85 and 3.89 Å. One O lies 0.96 Å inwards and 0.17 Å sideways from a site of Te, with 2 Mo at 2.02 and 2.05 Å and 1 Sc at 2.03 Å. The two sites are 2.70 Å apart. Of the host's atoms, these have drawn together: Mo–Mo from 3.51 to 3.16 Å. The Sc and the O are 2.04 Å apart.", "largest_moments_μB": ["Mo 0.67", "Mo -0.67", "Mo -0.55", "Mo 0.45", "Mo 0.44", "Mo -0.28", "Mo 0.10"], "Bader_charges_e": ["Sc +1.70", "O -1.21"], "one_electron_levels_in_the_gap_eV": {"HSE06": ["0.20: up, filled, 65% on Mo, 28% on Te, 5% on Sc", "1.03: up, empty, 62% on Mo, 31% on Te, 5% on Sc", "1.34: up, empty, 72% on Mo, 27% on Te", "0.09: down, filled, 70% on Mo, 26% on Te", "1.00: down, empty, 61% on Mo, 29% on Te, 7% on Sc", "1.49: down, empty, 77% on Mo, 22% on Te"], "r²SCAN+rVV10 with spin–orbit coupling": ["0.07: filled", "0.11: filled", "0.49: empty", "0.53: empty", "0.95: empty"]}, "charge_correction_eV": 0.67, "nearest_atoms": ["Sc 0.01 -0.95 -0.01", "O -0.01 0.95 0.73", "Mo -1.55 1.88 -0.18", "Mo 1.60 1.82 -0.18", "Te 1.82 -2.28 1.78", "Te -1.83 -2.28 1.78", "Te -1.83 -2.31 -1.80", "Te 1.81 -2.32 -1.82", "Te 0.00 0.92 -2.25", "Te -3.34 0.80 1.65", "Te 3.35 0.81 1.69", "Te 1.70 3.77 1.69", "Te -1.70 3.79 1.71", "Mo 3.57 -1.25 -0.04", "Mo 1.83 -4.34 0.00", "Mo -3.61 -1.31 -0.03", "Mo -1.84 -4.37 0.01", "Mo -0.01 4.86 -0.10"], "next_states_found": [{"higher_by_eV": {"HSE06": 0.02}, "net_spin_μB": 2, "structure": "One Sc lies 0.08 Å along the normal and 0.32 Å sideways from a site of Mo, with 1 O at 2.02 Å, 5 Te at 2.87, 2.90 (×3) and 2.92 Å and 5 Mo at 3.21, 3.24, 3.57, 3.64 and 3.86 Å. One O lies 0.95 Å inwards and 0.18 Å sideways from a site of Te, with 1 Sc at 2.02 Å and 2 Mo at 2.03 and 2.06 Å. The two sites are 2.70 Å apart. Of the host's atoms, these have drawn together: Mo–Mo from 3.51 to 3.16 Å. The Sc and the O are 2.02 Å apart. Its moments are opposed (a broken-symmetry state), so this isn't a true gap between multiplets."}]}, {"charge": -2, "method": "HSE06", "net_spin_μB": 1, "structure": "One Sc lies 0.31 Å sideways from a site of Mo, with 1 O at 2.03 Å, 5 Te at 2.90 Å and 4 Mo at 3.20 (×2) and 3.60 (×2) Å. One O lies 0.95 Å inwards and 0.16 Å sideways from a site of Te, with 1 Sc at 2.03 Å and 2 Mo at 2.04 Å. The two sites are 2.71 Å apart. Of the host's atoms, these have drawn together: Mo–Mo from 3.51 to 3.16 Å. The Sc and the O are 2.03 Å apart.", "largest_moments_μB": ["Mo 0.60", "Mo -0.57", "Mo -0.56", "Mo 0.55", "Mo 0.55", "Mo 0.51", "Mo -0.11"], "Bader_charges_e": ["Sc +1.70", "O -1.21"], "one_electron_levels_in_the_gap_eV": {"HSE06": ["0.10: up, filled, 65% on Mo, 32% on Te", "0.19: up, filled, 65% on Mo, 29% on Te", "0.31: up, filled, 60% on Mo, 32% on Te, 5% on Sc", "1.39: up, empty, 71% on Mo, 27% on Te", "0.19: down, filled, 65% on Mo, 28% on Te, 5% on Sc", "0.31: down, filled, 61% on Mo, 32% on Te, 5% on Sc", "1.20: down, empty, 64% on Mo, 31% on Te"], "r²SCAN+rVV10 with spin–orbit coupling": ["0.06: filled", "0.16 (×2): filled", "0.29 (×2): filled", "0.67: empty"]}, "charge_correction_eV": 2.65, "nearest_atoms": ["Sc 0.00 -0.94 -0.03", "O 0.00 0.94 0.74", "Mo -1.58 1.84 -0.18", "Mo 1.58 1.84 -0.18", "Te -1.81 -2.27 1.78", "Te 1.82 -2.27 1.78", "Te -1.82 -2.32 -1.82", "Te 1.83 -2.31 -1.82", "Te 0.00 0.91 -2.26", "Te -3.34 0.81 1.67", "Te 3.34 0.81 1.67", "Te -1.70 3.78 1.70", "Te 1.70 3.78 1.70", "Mo -3.59 -1.26 -0.04", "Mo 3.60 -1.26 -0.04", "Mo -1.89 -4.34 0.00", "Mo 1.88 -4.35 0.00", "Mo 0.00 4.87 -0.10"], "next_states_found": [{"higher_by_eV": {"HSE06": 0.2}, "net_spin_μB": 3, "structure": "One Sc lies 0.06 Å along the normal and 0.33 Å sideways from a site of Mo, with 1 O at 2.03 Å, 5 Te at 2.88, 2.91 (×2) and 2.92 (×2) Å and 4 Mo at 3.20, 3.25, 3.59 and 3.67 Å. One O lies 0.96 Å inwards and 0.19 Å sideways from a site of Te, with 1 Sc at 2.03 Å and 2 Mo at 2.04 Å. The two sites are 2.71 Å apart. Of the host's atoms, these have drawn together: Mo–Mo from 3.51 to 3.13 Å. The Sc and the O are 2.04 Å apart. Its moments are opposed (a broken-symmetry state), so this isn't a true gap between multiplets."}]}], "run_times": ["r²SCAN+rVV10 single point in our DFT code (36 atoms): 14 s on 4 vCPUs (AMD EPYC).", "r²SCAN+rVV10 rough relaxations of the search, up to eight in turn, in our DFT code, 19 runs (36 atoms): 55 to 2,390 s each on 4 vCPUs (AMD EPYC 9755).", "relaxations with a learned potential, and not DFT (36 atoms): 8 s on one shared H100.", "r²SCAN+rVV10 single point in our DFT code, 6 runs (108 atoms): 46 to 413 s each on 16 vCPUs (AMD EPYC, AMD EPYC 9755).", "r²SCAN+rVV10 relaxation in our DFT code, 13 runs (108 atoms): 377 to 2,979 s each on 16 vCPUs (AMD EPYC 9755, Intel Xeon 6975P-C).", "HSE06 single point in our DFT code (108 atoms): 408 s on 16 vCPUs (AMD EPYC).", "HSE06 relaxation in our DFT code, 12 runs (108 atoms): 27 to 79 s each on one H100.", "HSE06 search for a lower electronic state in our DFT code, 4 runs (108 atoms): 80 to 99 s each on one H100.", "r²SCAN+rVV10 search for a lower electronic state in our DFT code, 4 runs (108 atoms): 997 to 1,354 s each on 16 vCPUs (AMD EPYC 9755).", "screened hybrid single point in our DFT code (108 atoms): 43 s on one H200.", "screened hybrid single point with a search for a lower electronic state in our DFT code, 4 runs (108 atoms): 184 to 260 s each on one H100.", "rev-vdW-DF2 single point in our DFT code (108 atoms): 52 s on 16 vCPUs (AMD EPYC).", "rev-vdW-DF2 relaxation with a search for a lower electronic state in our DFT code, 4 runs (108 atoms): 539 to 981 s each on 16 vCPUs (AMD EPYC 9755, Intel Xeon 6975P-C).", "r²SCAN+rVV10 spin–orbit single point in our DFT code (108 atoms): 17 s on one H100.", "r²SCAN+rVV10 spin–orbit single point with a search for a lower electronic state in our DFT code, 4 runs (108 atoms): 78 to 159 s each on one H100.", "r²SCAN+rVV10 single point in our DFT code (243 atoms): 19 s on one H200.", "r²SCAN+rVV10 relaxation in our DFT code, 4 runs (243 atoms): 43 to 55 s each on one H100."]}